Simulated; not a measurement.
{"formula": "C7H13NO2S2", "space_group": "P2_1", "property": "relaxed structure and formation energy", "method": {"name": "r²SCAN+rVV10", "program": "dft", "known_error": "On molecular and organic crystals with hydrogen in our tests, none with a Hubbard U, it put 14 formation energies 0.1 eV per atom below their measured enthalpies, and made volumes 5% too small, on average. Its competing phases and elements may have used any of our builds. Put on one zero, their energies agreed within 0.13 meV per atom in nine of ten, but about one magnetic run in fifty ended in another state."}, "notes": ["The hull is built from a list of measured and predicted phases of these elements, in the same method. Most of those were relaxed by a learned potential and then loosely by DFT, which in a few left the potential's cell as it was.", "The formation energy leaves out zero-point energy, which matters with so much hydrogen.", "The cohesive energy is relative to free atoms, and not to free molecules.", "An organic compound can lie far above the hull and still keep, since its bonds change only over high barriers.", "The groups are judged by their atoms' distances, and leave out bonds to metals.", "A label such as C1 counts that element's sites, in the structure's order.", "The formation energy is relative to graphite, H₂ molecules, O₂ molecules, N₂ molecules and orthorhombic S₈.", "Our list of phases has no other structure of this formula, so none was compared.", "In a crystal of molecules, the gap in r²SCAN+rVV10 was typically 35 to 45% narrower than by G₀W₀ in our tests."], "values": {"formation_energy_eV_per_atom": -0.259, "energy_above_hull_meV_per_atom": 150, "cohesive_energy_eV_per_atom": 4.3, "band_gap_eV": 4.32, "gap_is_direct": false, "least_direct_gap_eV": 4.39, "density_g_per_cm3": 1.57, "volume_Å3_per_atom": 8.78, "magnetic_order": "none", "covalent_groups_of_non_metals_per_formula_unit": {"C7H13NO2S2": 1}, "dimensions_of_bonding": 0, "is_polar": true, "nearest_neighbours_Å": {"H–O": 1.04, "C–H": 1.08, "C–O": 1.22, "C–N": 1.46, "C–S": 1.8}, "neighbours": {"C1 and C3": "2 H at 1.09 to 1.10 Å (108° apart), 1 C at 1.52 Å and 1 S at 1.81 to 1.82 Å (C–C–S 115°)", "C2": "3 H at 1.09 Å and 1 C at 1.53 Å", "C4 and C7": "2 H at 1.08 to 1.10 Å (107 to 109° apart), 1 N at 1.46 to 1.48 Å and 1 S at 1.80 to 1.83 Å (N–C–S 116 to 117°)", "C5": "1 H at 1.10 Å, 1 N at 1.48 Å and 2 C at 1.53 Å", "C6": "2 O at 1.22 and 1.32 Å (125° apart) and 1 C at 1.53 Å", "H1, H2, H3, H4, H5, H6, H7, H8, H9, H10, H11 and H13": "1 C at 1.08 to 1.10 Å", "H12": "1 O at 1.04 Å, facing 1 N at 1.61 Å (O–H···N 178°)", "O1": "1 H at 1.04 Å and 1 C at 1.32 Å", "O2": "1 C at 1.22 Å", "N": "3 C (1 at 1.46 and 2 at 1.48 Å)", "S1 and S2": "2 C at 1.80 to 1.83 Å (100 to 102° apart)"}, "lowest_mixture_of_other_formulas": [{"formula": "CH4", "space_group": "I-43m", "share_of_atoms": 0.25, "formation_energy_eV_per_atom": -0.258, "structure_is_from": "the Materials Project"}, {"formula": "H2O", "space_group": "R-3", "share_of_atoms": 0.24, "formation_energy_eV_per_atom": -1.067, "structure_is_from": "the Materials Project"}, {"formula": "C", "share_of_atoms": 0.23}, {"formula": "(NH4)2S5", "space_group": "P2_1/c", "share_of_atoms": 0.225, "formation_energy_eV_per_atom": -0.3, "structure_is_from": "the Materials Project"}, {"formula": "(NH4)2S", "space_group": "Fm-3m", "share_of_atoms": 0.055, "formation_energy_eV_per_atom": -0.377, "structure_is_from": "OQMD"}], "energy_above_that_mixture_meV_per_atom": 150}, "structure": {"cell": {"a": 6.39, "b": 8.511, "c": 8.345, "beta": 104.68}, "sites": [["C", "2a", 0.0216, 0, 0.368], ["C", "2a", 0.1975, 0.5863, 0.0781], ["C", "2a", 0.1827, 0.1074, 0.317], ["C", "2a", 0.2317, 0.958, 0.7036], ["C", "2a", 0.3927, 0.4832, 0.1562], ["C", "2a", 0.4319, 0.3834, 0.0146], ["C", "2a", 0.4396, 0.1783, 0.6329], ["H", "2a", 0.0633, 0.876, 0.3605], ["H", "2a", 0.0611, 0.5095, 0.0242], ["H", "2a", 0.1406, 0.518, 0.7133], ["H", "2a", 0.1493, 0.6618, 0.1677], ["H", "2a", 0.134, 0.2303, 0.3206], ["H", "2a", 0.1898, 0.9099, 0.8124], ["H", "2a", 0.1925, 0.0803, 0.1914], ["H", "2a", 0.2305, 0.6606, 0.9808], ["H", "2a", 0.2865, 0.8619, 0.6364], ["H", "2a", 0.3037, 0.2597, 0.6016], ["H", "2a", 0.3515, 0.4046, 0.2479], ["H", "2a", 0.3453, 0.1877, 0.8969], ["H", "2a", 0.4161, 0.7482, 0.3192], ["O", "2a", 0.3044, 0.2597, 0.9855], ["O", "2a", 0.4403, 0.9192, 0.0657], ["N", "2a", 0.4094, 0.0725, 0.7636], ["S", "2a", -0.0155, 0.0349, 0.5737], ["S", "2a", 0.4602, 0.0886, 0.4386]], "relaxed_in": "r²SCAN+rVV10", "before_relaxation": {"source": "a measured one from the Crystallography Open Database", "space_group": "P2_1", "cell": {"a": 6.499, "b": 8.663, "c": 8.503, "beta": 104.74}, "sites": [["C", "2a", 0.0391, 0, 0.379], ["C", "2a", 0.1956, 0.5918, 0.0744], ["C", "2a", 0.197, 0.1062, 0.3282], ["C", "2a", 0.244, 0.9603, 0.709], ["C", "2a", 0.3872, 0.4875, 0.152], ["C", "2a", 0.4257, 0.3893, 0.0131], ["C", "2a", 0.4465, 0.1789, 0.6395], ["H", "2a", 0.09, 0.8979, 0.378], ["H", "2a", 0.098, 0.5149, 0.032], ["H", "2a", 0.103, 0.5099, 0.687], ["H", "2a", 0.149, 0.6519, 0.154], ["H", "2a", 0.154, 0.2069, 0.328], ["H", "2a", 0.207, 0.9189, 0.805], ["H", "2a", 0.223, 0.0759, 0.228], ["H", "2a", 0.238, 0.6579, 0.989], ["H", "2a", 0.289, 0.8779, 0.642], ["H", "2a", 0.32, 0.2519, 0.608], ["H", "2a", 0.348, 0.4259, 0.232], ["H", "2a", 0.352, 0.1999, 0.921], ["H", "2a", 0.424, 0.7479, 0.317], ["O", "2a", 0.309, 0.2631, 0.9903], ["O", "2a", 0.4541, 0.9265, 0.0691], ["N", "2a", 0.416, 0.0749, 0.7687], ["S", "2a", 0.0006, 0.0353, 0.5798], ["S", "2a", 0.4693, 0.0902, 0.4503]]}}, "measured": ["Measured at 200 K: a = 6.499 Å, b = 8.663 Å, c = 8.503 Å and β = 104.74° (Tulyabaev et al., CrystEngComm, 2016; COD 7225701). The relaxed volume is 5.2% smaller. In the measured cell, the relaxed fractional coordinates put every atom but H within 0.13 Å of its measured place, and every H within 0.33 Å. A measured place of H is often rough, above all where it was found with X-rays, which hardly see H and put it too near the atom that it is bonded to."], "notes_on_the_results": {"notes": ["DFT reaches this structure both by itself and after a learned potential has taken the relaxation's first steps. No distortion of lower symmetry was looked for, except any that an order of spins or orbitals brings, so the crystal may be unstable against one.", "Its volume ends 5% smaller than in the measured structure from which it began. The calculation leaves out thermal and zero-point expansion.", "The strongest bonds, judged by their lengths, form separate C₇H₁₃O₂NS₂ groups, and the shortest contact between those is H–N at 1.61 Å. Between atoms other than H it is O–N at 2.65 Å.", "No moments survive from a start with parallel spins.", "The band gap is indirect, from Γ to a point near k = (0.47, 0, −0.2). The least direct gap lies at a point near k = (0.14, 0, 0.16). Here k is in the reciprocal axes of the conventional cell."]}, "run_times": {"relaxation_and_ground_state": ["The learned potential PET-MAD, first guess at the structure, which DFT may not use (50 atoms): 3.5 min on 4 vCPUs (AMD EPYC).", "r²SCAN+rVV10 single point, 2 runs (50 atoms, 24 k-points, spin-polarised): 15 to 17 s each on 16 vCPUs (AMD EPYC).", "r²SCAN+rVV10 relaxation, 4 runs (50 atoms): from 21 s (20 k-points, 7 steps) to 30 s (24 k-points, 12 steps) on 16 vCPUs (AMD EPYC), summing to 97 s.", "r²SCAN+rVV10 single point with band energies, 3 runs (50 atoms, 24 k-points): from 11 s (bands at 10 k-points) to 29 s (bands at 71 k-points) on 16 vCPUs (AMD EPYC), summing to 60 s.", "Together these used 65 vCPU-minutes."]}}